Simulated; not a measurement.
{"formula": "Sr2AgGa", "space_group": "P4/mmm", "property": "electric field gradients and quadrupole couplings", "method": {"name": "r²SCAN", "program": "dft", "known_error": "In our tests on 74 crystals, 83 quadrupole couplings of various elements lay typically 10% from the measured ones, and within 25% four times in five, though small ones can be far off."}, "notes": ["The gradients are for atoms at rest. Vzz is the tensor's principal value of largest size. A coupling is the size of eQVzz/h, for the isotope's tabulated quadrupole moment Q (Stone, IAEA, INDC(NDS)-0833, 2021)."], "caution": "Some of these results are doubtful; see the notes after them.", "values": {"sites": {"Sr": {"Vzz_1e21_V_per_m2": -0.25, "asymmetry": 0.0, "isotope": "87Sr", "quadrupole_coupling_size_MHz": 1.85, "highest_NQR_line_MHz": 0.309}, "Ag": {"Vzz_1e21_V_per_m2": -2.76, "asymmetry": 0.0}, "Ga": {"Vzz_1e21_V_per_m2": -2.42, "asymmetry": 0.0, "Vzz_axis": "along c", "isotope": "69Ga", "quadrupole_coupling_size_MHz": 10.0, "highest_NQR_line_MHz": 5.0}}}, "structure": {"cell": {"a": 3.86, "c": 7.912}, "sites": [["Sr", "2g", 0, 0, 0.2547], ["Ag", "1c", 0.5, 0.5, 0], ["Ga", "1d", 0.5, 0.5, 0.5]], "relaxed_in": "r²SCAN", "starting_structure": "a calculated one from the Alexandria database"}, "ground_state": {"method": "r²SCAN", "program": "dft", "energy_above_hull_meV_per_atom": 92, "magnetic_order": "none"}, "notes_on_the_results": {"notes": ["By Löwdin's projections, Ga's p orbital along the axis of Vzz holds 0.82 electrons, and the two across it 0.68 each on average. These counts move charge from anions to cations, so they compare only between sites with like neighbours, and to about 0.03 electron. In our tests an imbalance of under 0.2 electron followed the gradient poorly.", "At Sr and Ag, a coarser mesh of k-points may change the gradient by up to a quarter, or by 0.04 × 10²¹ V/m² where it is small."]}, "run_times": {"this_property": ["r²SCAN single point with electric field gradients (4 atoms, 8,712 k-points): 13 s on 16 vCPUs (Intel Xeon).", "r²SCAN single point with electric field gradients (4 atoms, 3,150 k-points): 38 s on 4 vCPUs (Intel Xeon).", "r²SCAN single point (4 atoms, 1,800 k-points): 29 s on 4 vCPUs (Intel Xeon).", "Together these used 7.9 vCPU-minutes."]}}